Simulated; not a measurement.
{"formula": "LuHCl2", "space_group": "P6_3/mmc", "property": "electric field gradients and quadrupole couplings", "method": {"name": "r²SCAN+rVV10", "program": "dft", "known_error": "In our tests on 74 crystals, 83 quadrupole couplings of various elements lay typically 10% from the measured ones, and within 25% four times in five, though small ones can be far off."}, "notes": ["The gradients are for atoms at rest. Vzz is the tensor's principal value of largest size. A coupling is the size of eQVzz/h, for the isotope's tabulated quadrupole moment Q (Stone, IAEA, INDC(NDS)-0833, 2021).", "Spin–orbit coupling is left out, which can move the gradients at and beside Lu. In our tests it moved some heavy elements' by next to nothing, and Bi's in Bi₂Se₃ by over half.", "Our tests had no ²H.", "The remaining notes are on the crystal's structure and ground state.", "The gap of a halide in r²SCAN+rVV10 is typically 25 to 35% too narrow, by our tests."], "values": {"sites": {"Lu": {"Vzz_1e21_V_per_m2": 13.3, "asymmetry": 0.0, "isotope": "175Lu", "quadrupole_coupling_size_MHz": 1126, "highest_NQR_line_MHz": 241}, "H": {"Vzz_1e21_V_per_m2": -0.63, "asymmetry": 0.0, "isotope": "2H", "quadrupole_coupling_size_MHz": 0.044, "highest_NQR_line_MHz": 0.033}, "Cl": {"Vzz_1e21_V_per_m2": 1.06, "asymmetry": 0.0, "Vzz_axis": "along c", "isotope": "35Cl", "quadrupole_coupling_size_MHz": 2.1, "highest_NQR_line_MHz": 1.05}}}, "structure": {"cell": {"a": 3.615, "c": 12.968}, "sites": [["Lu", "2b", 0, 0, 0.25], ["H", "2c", "1/3", "2/3", 0.25], ["Cl", "4f", "1/3", "2/3", 0.6158]], "relaxed_in": "r²SCAN+rVV10", "starting_structure": "a calculated one from the Alexandria database"}, "ground_state": {"method": "r²SCAN+rVV10", "program": "dft", "energy_above_hull_meV_per_atom": 0, "magnetic_order": "none"}, "notes_on_the_results": {"notes": ["By Löwdin's projections, Cl's p orbital along the axis of Vzz holds 1.79 electrons, and the two across it 1.79 each on average. These counts move charge from anions to cations, so they compare only between sites with like neighbours, and to about 0.03 electron. In our tests an imbalance of under 0.2 electron followed the gradient poorly."]}, "run_times": {"this_property": ["r²SCAN+rVV10 single point with electric field gradients (8 atoms, 300 k-points): 16 s on 4 vCPUs (Intel Xeon).", "r²SCAN+rVV10 single point (8 atoms, 300 k-points): 19 s on 4 vCPUs (Intel Xeon).", "Together these used 2.3 vCPU-minutes."]}}